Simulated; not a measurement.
{"formula": "Ba3Si6O12N2", "space_group": "P-3", "property": "Seebeck coefficient against doping and temperature", "of": {"carriers": "holes"}, "method": {"name": "Boltzmann equation at a constant relaxation time, on HSE06's bands with spin–orbit coupling, as our own script fitted them to its levels and r²SCAN's", "program": "The DFT code and BoltzTraP2 26.3.1"}, "notes": ["BoltzTraP2 interpolated the bands from 59 k-points that symmetry leaves distinct, and misses further points near the edges by about 2 meV.", "Each mass is that of one parabolic band with as many holes and the same conductivity or Seebeck coefficient.", "The values without an axis are for grains of all orientations side by side.", "While one sign of carrier conducts, the coefficient depends on how the relaxation time changes with energy, and not on its length. The second set of values has scattering in proportion to the density of states, which in doped crystals missed measurements by more, nearly always falling short, and sometimes had the wrong sign.", "The highest power factor is sought among the dopings of 10¹⁷ to 10²¹ per cm³ that give the coefficient the carriers' own sign, and leave the Fermi level within 0.5 eV of the gap.", "Doping only moves the Fermi level in the static crystal's bands, which is crude at 10²¹ per cm³. Phonon drag and polarons are left out, and whether the crystal can be so doped or so heated isn't calculated.", "The remaining notes are on the crystal's structure and ground state.", "The gap in r²SCAN is typically 20 to 30% too narrow, by our tests."], "caution": "Some of these results are doubtful; see the notes after them.", "structure": {"cell": {"a": 7.521, "c": 6.487}, "sites": [["Ba", "1a", 0, 0, 0], ["Ba", "2d", "1/3", "2/3", 0.102], ["Si", "6g", 0.1713, 0.4068, 0.6103], ["O", "6g", 0.0154, 0.3178, 0.4101], ["O", "6g", 0.0615, 0.3607, 0.8283], ["N", "2d", "1/3", "2/3", 0.5647]], "relaxed_in": "r²SCAN", "starting_structure": "a calculated one from the Materials Project"}, "values": {"net_doping_per_cm3": [1e+18, 1e+19, 1e+20, 1e+21], "seebeck_coefficient_microvolt_per_K": {"300 K": [670, 473, 284, 121], "600 K": [760, 561, 364, 170], "900 K": [786, 588, 389, 189]}, "seebeck_coefficient_with_scattering_by_density_of_states_microvolt_per_K": {"300 K": [551, 354, 168, 55], "600 K": [681, 483, 288, 116], "900 K": [737, 539, 342, 152]}, "seebeck_coefficient_by_axis_microvolt_per_K": {"a": {"300 K": [651, 454, 264, 102], "600 K": [747, 549, 352, 163], "900 K": [781, 582, 384, 186]}, "c": {"300 K": [694, 496, 306, 138], "600 K": [771, 572, 374, 177], "900 K": [790, 592, 393, 191]}}, "conductivity_over_relaxation_time_1e18_per_ohm_m_s": {"300 K": [0.0092, 0.092, 0.88, 6.8], "600 K": [0.006, 0.059, 0.59, 5.1], "900 K": [0.0044, 0.044, 0.43, 3.9]}, "conductivity_over_relaxation_time_by_axis_1e18_per_ohm_m_s": {"a": {"300 K": [0.0077, 0.076, 0.72, 4.9], "600 K": [0.0043, 0.043, 0.42, 3.5], "900 K": [0.003, 0.03, 0.3, 2.7]}, "c": {"300 K": [0.012, 0.12, 1.2, 11], "600 K": [0.0093, 0.093, 0.92, 8.4], "900 K": [0.007, 0.07, 0.7, 6.4]}}, "fermi_level_below_the_valence_band_top_eV": {"300 K": [-0.13, -0.07, -0.01, 0.07], "600 K": [-0.34, -0.22, -0.1, 0.04], "900 K": [-0.56, -0.38, -0.2, -0.01]}, "conductivity_mass_in_electron_masses": {"300 K": [3.0, 3.1, 3.2, 4.1], "600 K": [4.7, 4.7, 4.8, 5.5], "900 K": [6.4, 6.4, 6.5, 7.2]}, "seebeck_mass_in_electron_masses": {"300 K": [3.9, 4.0, 4.1, 4.6], "600 K": [3.9, 3.9, 3.9, 3.7], "900 K": [3.2, 3.2, 3.2, 2.9]}, "highest_power_factor_over_relaxation_time_1e10_W_per_m_K2_s": {"300 K": 11, "600 K": 15, "900 K": 14}, "doping_at_that_power_factor_per_cm3": {"300 K": 6e+20, "600 K": 8e+20, "900 K": 9e+20}, "seebeck_coefficient_at_that_power_factor_microvolt_per_K": {"300 K": 157, "600 K": 186, "900 K": 196}, "gap_of_these_bands_eV": 6.35}, "ground_state": {"method": "r²SCAN", "program": "dft", "energy_above_hull_meV_per_atom": 0, "magnetic_order": "none"}, "notes_on_the_results": {"notes": ["The bands are r²SCAN's, corrected by a fit to HSE06's own levels at 34 k-points. Near the edges the fit misses a point that is left out of it by about 1 meV, on average.", "The bands have a gap of 6.35 eV, against a gap of 5.33 eV in r²SCAN with spin–orbit coupling.", "Within 0.3 eV of their top, the valence bands have maxima at A (one valley), at L (3 valleys, 0.04 eV lower) and at A (one valley, 0.09 eV lower). Valleys with a barrier of under 15 meV between them count as one."], "on_the_method": {"known_error": "In our only tests with gaps over 1 eV in r²SCAN, on three oxides and TiCoSb, whose gaps reach 2.2 eV, it fell short of all 14 measured coefficients, typically by a third."}}, "run_times": {"this_property": ["r²SCAN+SOC single point with band energies, 4 runs (23 atoms, 36 k-points): from 13 s (bands at 4 k-points) to 43 s (bands at 67 k-points) on 16 vCPUs (AMD EPYC), summing to 97 s.", "Gaussian-process model of a hybrid's correction to the bands, 3 runs: 1 to 2 s each on 4 vCPUs (AMD EPYC), summing to 5 s.", "HSE06+SOC single point with band energies, 2 runs (23 atoms, 12 k-points, light settings): 3.2 min (bands at 12 k-points) and 4.1 min (bands at 18 k-points) on 16 vCPUs (AMD EPYC).", "BoltzTraP2, band interpolation and Boltzmann transport (23 atoms, 11 bands, 59 irreducible k-points): 5 s on 4 vCPUs (AMD EPYC).", "BoltzTraP2, band interpolation and search for valleys (23 atoms, 11 bands, 59 irreducible k-points): 2 s on 4 vCPUs (AMD EPYC).", "Together these used 2.4 vCPU-hours."]}}